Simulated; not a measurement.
{"what": "Modifying a surface, as before an etch: added O, on bare ZrN(100)", "coverage": "12 O atoms in the cell, which is 14.3 per nm², or 3/2 for each (1×1) cell of the unreconstructed face", "series": "The coverage changes, through 1, 2, 4, 6, 8, 12, 16 and 24 in the cell.", "method": "Plane-wave PAW DFT in our DFT code, with a smooth cutoff centred on 570 eV, a shifted 4×4 mesh, a dipole correction, and Gaussian smearing of 0.2 eV, extrapolated to zero. Slabs and gases were relaxed in r²SCAN+rVV10. RPBE and rev-vdW-DF2 are single points on the r²SCAN+rVV10 structures and lattice, and of those only rev-vdW-DF2 has dispersion. The cell keeps the untreated lattice, so a modified layer can be strained. Energies have no zero-point, thermal or spin–orbit terms, and none is a barrier. Each slab's energy had a search for lower electronic states, spin-polarised ones included. Each gas is the lowest of a few shapes, in each functional's own lowest spin, which needn't be the measured ground state.", "starting_surface": "Zr₃₂N₃₂, over 83.8 Å². The slab was cut from the bulk crystal, with 4 atomic layers. The lowest 2 are held at the bulk's places.", "search": "Basin hopping with short anneals, on the learned potentials PET-MAD-XS and PET-MAD-S (1.6), which have no spin, tried 16,442 structures, with the added atoms on the surface, in its bonds and beneath it. From the lowest, 200 more were tried on another learned potential. The lowest structures on like materials and with other added elements were also tried here, first on a learned potential. The structure shown was missed by this coverage's own search, and made from the lowest on a material with other elements of the same groups. The surface's own atoms could move, but none was added or lost. A structure didn't count if a molecule had come off, if two like added atoms had bonded, if one lay among the held atoms, or if it stood over 6 Å above the starting top. DFT calculated 19 of them and relaxed 3, with PET-MAD-S choosing the optimiser's steps. DFT ranked them without spin, apart from the few that had a search for lower states, and then tried 16 of the others again with spin. The lowest in this cell needn't be the real surface's form, nor one that it can reach.", "known_errors": "This surface's values haven't been checked against measurements. On elemental metals, r²SCAN+rVV10 overbound 14 measured adatoms by a mean 12% of their bonds (0.41 eV), and RPBE erred by 5%. Against nine measured enthalpies of reactions among main-group gases, the bare electronic energies were off by a mean 2% (0.16 eV) in r²SCAN+rVV10, 8% in RPBE, 5% in rev-vdW-DF2 and 2% in HSE06. Against four of tungsten's fluorides, which also lack spin–orbit coupling, r²SCAN+rVV10 overbound by a mean 7% (0.9 eV). Removal energies haven't been checked against measurements, and aren't etch rates. They can jump by several eV between coverages, with how well the hole heals. Of about 1,600 whose remaining atoms another calculation also reached, a fifth were over 10% lower with the rest in its lowest known form. RPBE's removal energies can be far below the others'. In one test each on Si, TiN and HfO₂, relaxing the slabs in RPBE at its own volume raised them by 1, 5 and 19% (up to 0.65 eV), which closed under a fifth of that difference. A second search, twice as hard and from another seed, ended over 0.05 eV a cell above or below the first in 3 of 78 plain overlayers, and in 33 of 76 rebuilt layers. Those 33 differed by a median 3% of the mean reaction energy (0.04 eV), and four by over 10%. On the same structures and one k-point, VASP differed from our DFT code by a mean 0.7% in both 173 reaction energies (0.01 eV) and 100 removal energies (0.03 eV). Lower structures can still have been missed. A rebuilt layer's shift of levels depends on the structure that its search ended in, which all the methods share. In 76 such layers a second search moved it by a mean 22% (0.24 eV) in r²SCAN+rVV10, and by up to 2 eV, with a change of sign. It moved 78 plain overlayers' shifts by a mean 4%, and seven of those by 0.05 to 0.5 eV.", "doubts": ["Some of these results are doubtful; see the notes after them."], "lowest_structure_in_r²SCAN+rVV10": "Back bonds broken in the cell: 39. Added atoms that lie beneath a neighbour: 3. Atoms other than H, N, O, S and halogens that lie over 1.2 Å from the starting places that they best match: 12 Zr (up to 2.3 Å; 5 lifted by over 1.5 Å, and at most 1.9). With so many moved, another matching of the atoms could give far fewer broken and new bonds. New bonds among the surface's own atoms: 9 Zr–N and 1 N–N.", "reaction_energies_eV (negative is downhill)": [{"reaction": "1/2 O₂(g) → O(surface)", "mean_from_the_starting_surface": {"r²SCAN+rVV10": -3.98, "RPBE": -3.27, "rev-vdW-DF2": -3.62}, "methods_on_its_sign": "they agree", "mean_from_8_to_12_in_the_cell": {"r²SCAN+rVV10": -3.3, "RPBE": -2.33, "rev-vdW-DF2": -2.99}}, {"reaction": "O(g) → O(surface)", "mean_from_the_starting_surface": {"r²SCAN+rVV10": -6.81, "RPBE": -6.17, "rev-vdW-DF2": -6.7}, "methods_on_its_sign": "they agree"}, {"reaction": "H₂O(g) → O(surface) + H₂(g)", "mean_from_the_starting_surface": {"r²SCAN+rVV10": -1.49, "RPBE": -0.91, "rev-vdW-DF2": -1.19}, "methods_on_its_sign": "they agree"}], "taking_off_an_atom": {"about": "The energy to take one atom of the surface into the gas, alone or with ligands from within 5 Å. PET-MAD-S ranked up to 12 unlike atoms that have enough within that reach, mostly with only their own and the nearest others, and DFT relaxed what the easiest of those left behind. That had no further search, so each value is an upper bound on its reaction's energy in this cell. A lone atom was taken from a modified site. Bonds and moves are net changes, since a like atom can drop into the hole. Only these products were tried.", "from_this_surface": [{"leaves_as": "Zr(g)", "its_unpaired_electrons_in_r²SCAN+rVV10": 4, "energy_eV": {"r²SCAN+rVV10": 13.93, "RPBE": 12.01, "rev-vdW-DF2": 13.72}, "methods_on_the_sign": "they agree", "bonds_cut": {"Zr–N": 2, "Zr–O": 4}, "net_bonds_gained_by_the_rest": {"Zr–N": -2, "N–N": 1}, "atoms_tried": 8, "largest_move_of_the_rest_Å": 1.78, "with_the_rest_in_its_lowest_known_form": {"about": "Another calculation reached a lower structure of the remaining atoms, by taking Zr off the surface with added O (12 in the cell), in another structure of that surface. Getting there from this one may take several hops, which weren't calculated.", "energy_eV": {"r²SCAN+rVV10": 12.69, "RPBE": 10.99, "rev-vdW-DF2": 12.66}}}, {"leaves_as": "ZrO₂(g)", "its_unpaired_electrons_in_r²SCAN+rVV10": 0, "energy_eV": {"r²SCAN+rVV10": 8.83, "RPBE": 6.1, "rev-vdW-DF2": 8.09}, "methods_on_the_sign": "they agree", "bonds_cut": {"Zr–N": 2, "Zr–O": 4}, "net_bonds_gained_by_the_rest": {"Zr–O": -1, "Zr–N": -1}, "its_ligands": "It had 2 of its 2 ligands already.", "atoms_tried": 9, "largest_move_of_the_rest_Å": 1.05}, {"leaves_as": "NO(g)", "its_unpaired_electrons_in_r²SCAN+rVV10": 1, "energy_eV": {"r²SCAN+rVV10": 7.55, "RPBE": 5.53, "rev-vdW-DF2": 7.15}, "methods_on_the_sign": "they agree", "bonds_cut": {"Zr–N": 3, "N–N": 1, "Zr–O": 4}, "net_bonds_gained_by_the_rest": {"Zr–N": -1}, "its_ligands": "It had none of its 1 ligand, and took 1 from other atoms.", "atoms_tried": 8, "largest_move_of_the_rest_Å": 0.87}], "from_the_starting_surface": [{"leaves_as": "Zr(g)", "its_unpaired_electrons_in_r²SCAN+rVV10": 4, "energy_eV": {"r²SCAN+rVV10": 8.88, "RPBE": 8.31, "rev-vdW-DF2": 9.48}, "methods_on_the_sign": "they agree", "bonds_cut": {"Zr–N": 5}, "atoms_tried": 1, "largest_move_of_the_rest_Å": 0.18}]}, "the_modified_layer": {"about": "All in r²SCAN+rVV10, as means over each group. For the surface's own atoms, two numbers are the values before and after the modification. Bonds are judged by distance. A back bond joins two of the starting surface's atoms, other than H and terminal groups, and counts as broken once it's 25% longer or another atom has gone into it. ICOHP (more negative for a stronger covalent bond, and not a bond energy) and the bond order ICOBI come from our DFT code's own, still provisional projection, and compare only between bonds of the same elements. Bader's charges are left out where their basins are in doubt. Löwdin's depend on the projection, and show only trends.", "added_atoms": [{"atoms": "6 O, bonded to 3 Zr", "height_over_those_Å": 0.73, "Bader_charge_e": -1.34, "Löwdin_charge_e": -0.73, "O–Zr": {"length_Å": 2.125, "range_Å": [2.05, 2.2], "ICOHP_eV": -4.47, "ICOBI": 0.59}}, {"atoms": "3 O, bonded to 4 Zr, with at least one of those over 0.6 Å above it", "height_over_those_Å": 0.02, "Bader_charge_e": -1.38, "Löwdin_charge_e": -0.71, "O–Zr": {"length_Å": 2.158, "range_Å": [2.06, 2.27], "ICOHP_eV": -3.73, "ICOBI": 0.45}}, {"atoms": "2 O, bonded to 2 Zr", "height_over_those_Å": 1.15, "Bader_charge_e": -1.22, "Löwdin_charge_e": -0.64, "O–Zr": {"length_Å": 1.964, "ICOHP_eV": -6.59, "ICOBI": 0.95}}, {"atoms": "1 O, bonded to 4 Zr", "height_over_those_Å": 0.47, "Bader_charge_e": -1.37, "Löwdin_charge_e": -0.76, "O–Zr": {"length_Å": 2.255, "range_Å": [2.16, 2.43], "ICOHP_eV": -3.27, "ICOBI": 0.42}}], "lowest_and_highest_added_atom_over_the_starting_top_Å": [0.51, 2.75], "mean_distance_to_the_nearest_like_added_atom_Å": {"O": 2.64}, "the_surface's_atoms": [{"atoms": "3 Zr, bonded to 1 O of the added atoms", "rise_Å": 0.82, "Bader_charge_e": [1.91, 2.33], "change_of_Löwdin_charge_e": 0.41, "back_bonds_an_atom": {"before": 6.0, "kept": 3.0, "broken": 3.0, "new": {"N": 1.0}}, "kept_back_bonds": {"to": "N", "length_Å": [2.306, 2.116], "ICOHP_eV": [-3.13, -5.09], "ICOBI": [0.431, 0.746]}}, {"atoms": "1 lifted Zr, bonded to 1 O of the added atoms", "rise_Å": 1.54, "Bader_charge_e": [1.91, 2.38], "change_of_Löwdin_charge_e": 0.41, "back_bonds_an_atom": {"before": 6.0, "kept": 2.0, "broken": 4.0, "new": {"N": 3.0}}, "kept_back_bonds": {"to": "N", "length_Å": [2.314, 2.127], "ICOHP_eV": [-3.1, -5.02], "ICOBI": [0.433, 0.704]}}, {"atoms": "3 Zr, bonded to 4 O of the added atoms", "rise_Å": 1.28, "Bader_charge_e": [1.99, 2.5], "change_of_Löwdin_charge_e": 0.47, "back_bonds_an_atom": {"before": 5.0, "kept": 2.0, "broken": 3.0}, "kept_back_bonds": {"to": "N", "length_Å": [2.293, 2.187], "ICOHP_eV": [-3.58, -4.4], "ICOBI": [0.555, 0.683]}}, {"atoms": "3 lifted Zr, bonded to 4 O of the added atoms", "rise_Å": 1.71, "Bader_charge_e": [1.99, 2.56], "change_of_Löwdin_charge_e": 0.51, "back_bonds_an_atom": {"before": 5.0, "kept": 2.0, "broken": 3.0}, "kept_back_bonds": {"to": "N", "length_Å": [2.293, 2.278], "ICOHP_eV": [-3.58, -3.59], "ICOBI": [0.555, 0.536]}}, {"atoms": "1 Zr, bonded to 5 O of the added atoms", "rise_Å": 1.43, "Bader_charge_e": [1.99, 2.58], "change_of_Löwdin_charge_e": 0.56, "back_bonds_an_atom": {"before": 5.0, "kept": 1.0, "broken": 4.0}, "kept_back_bonds": {"to": "N", "length_Å": [2.294, 2.073], "ICOHP_eV": [-3.57, -5.36], "ICOBI": [0.554, 0.825]}}, {"atoms": "1 lifted Zr, bonded to 5 O of the added atoms", "rise_Å": 1.53, "Bader_charge_e": [1.99, 2.59], "change_of_Löwdin_charge_e": 0.56, "back_bonds_an_atom": {"before": 5.0, "kept": 1.0, "broken": 4.0}, "kept_back_bonds": {"to": "N", "length_Å": [2.294, 2.095], "ICOHP_eV": [-3.57, -5.12], "ICOBI": [0.554, 0.801]}}], "broken_back_bonds_in_the_cell": 39}, "levels_eV": {"work_function_before_and_after": {"r²SCAN+rVV10": [2.29, 5.16], "RPBE": [2.13, 4.91], "rev-vdW-DF2": [2.72, 5.32]}, "its_change": {"r²SCAN+rVV10": 2.88, "RPBE": 2.78, "rev-vdW-DF2": 2.6}}, "other_structures": {"others_that_r²SCAN+rVV10_relaxed_to_within_0.01_to_0.2_eV_a_cell": 0}, "structure": {"about": "Relaxed in r²SCAN+rVV10, in Cartesian Å, and without its 32 deepest atoms.", "cell": [[9.154, 0.0, 0.0], [0.0, 9.154, 0.0], [0.0, 0.0, 26.0]], "added": ["O 6.24 3.57 11.67", "O 3.85 5.94 11.65", "O 7.85 0.71 11.24", "O 1.03 7.42 11.13", "O 1.89 1.68 11.05", "O 4.46 8.53 10.83", "O 6.84 6.48 10.82", "O 8.91 4.13 10.76", "O 3.59 3.41 10.15", "O 5.86 1.30 9.72", "O 8.42 8.14 9.43", "O 1.63 5.44 9.43"], "others": ["Zr 5.32 5.02 10.71", "Zr 0.58 0.25 10.40", "Zr 7.34 2.66 10.33", "Zr 6.48 8.53 10.30", "Zr 2.99 7.03 10.26", "Zr 8.84 6.13 10.20", "Zr 3.72 1.18 10.05", "Zr 1.42 3.33 9.84", "N 2.32 8.88 9.14", "N 9.14 1.96 9.07", "N 4.22 6.00 8.87", "N 6.25 3.89 8.87", "N 6.16 8.31 8.24", "N 8.54 5.93 8.16", "Zr 4.17 3.86 8.12", "N 3.87 1.68 8.09", "N 2.00 3.41 7.56", "Zr 5.67 1.04 7.47", "Zr 8.02 7.81 7.42", "Zr 1.26 5.45 7.31", "Zr 2.45 0.18 7.11", "Zr 4.68 6.90 7.02", "Zr 7.03 4.63 7.00", "Zr 9.12 2.21 6.96", "N 2.04 2.40 6.49", "N 0.17 0.10 6.47", "N 2.41 6.99 6.45", "N 7.00 2.34 6.42", "N 4.82 4.75 6.38", "N 4.40 8.97 6.31", "N 6.73 6.64 6.29", "N 9.01 4.29 6.27"]}, "notes_on_the_results": {"doubts": ["In r²SCAN+rVV10 the work function of the slab's held back has moved by -0.73 eV (27%), so the slab is thin for this layer."]}, "run_times": ["r²SCAN+rVV10 relaxation of the starting surface in our DFT code, with other functionals' single points (64 atoms): 1,320 s on 16 vCPUs (AMD EPYC).", "r²SCAN+rVV10 relaxations of a gas in our DFT code, with other functionals' single points, 7 runs (1 to 3 atoms): 29 to 800 s each on 8 vCPUs (AMD EPYC, AMD EPYC 9755, Intel Xeon).", "relaxations with the treatment undone, on the learned potential PET-MAD-S (1.6): 32 s on 32 vCPUs (AMD EPYC 9755).", "r²SCAN+rVV10 relaxations of the surfaces that products leave behind, in our DFT code, with other functionals' single points, 2 runs (63 to 74 atoms): 654 to 3,083 s each on 32 vCPUs (AMD EPYC 9755, Intel Xeon).", "basin hopping on the learned potentials PET-MAD-XS and PET-MAD-S (1.6), 2 runs (76 atoms): 1,177 to 1,602 s each on 16 vCPUs (Intel Xeon).", "random changes to structures, with no calculation: 6 s on 4 vCPUs (Intel Xeon).", "relaxations with a learned potential, and not DFT, 4 runs (76 atoms): 1 to 15 s each on one shared H100.", "r²SCAN+rVV10 relaxations of a coverage's candidates in our DFT code, with other functionals' single points, 3 runs (76 atoms): 929 to 1,969 s each on 32 vCPUs (AMD EPYC, AMD EPYC 9755, Intel Xeon)."]}